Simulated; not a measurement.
{"material": "amorphous Ga₀.₉Si₀.₁O₁.₁₃N₀.₂₈ on GaN", "family": "amorphous insulators on GaN and silicon carbide", "design": {"channel": "GaN", "host": "Ga", "guest": "Si", "share": 0.1, "nitrogen": 0.2}, "what": "one cell of amorphous Ga₀.₉Si₀.₁O₁.₁₃N₀.₂₈", "formula": "Ga47N15O58Si5", "method": "Quenched from the melt with the learned potential PET-MAD, which also gave the vibrations, and relaxed with its cell in r²SCAN (our DFT code). The gap with vibrations is from one snapshot, so its difference from the gap at rest is noisy. A gap is at Γ. It passes over one filled level for every 20 anions, and up to as many empty ones that are spread over fewer than ten atoms. The optical permittivity is from r²SCAN in VASP.", "check_against_measurements": {"summary": "Barriers for holes were compared with 18 photoemission values from three groups, mostly of simple oxides on GaN. A change of insulator within one group's values was 0.63 eV off, against 1.03 eV for predicting no change, but among the metal oxides alone it was hardly better than predicting no change. Barriers for electrons failed the same check (1.6 eV off, no better than no change), and oxynitrides, the interface's own dipole and the other properties are unchecked.", "properties": {"barrier for holes": {"bar": "missed, with an error in a change of 0.63 eV, where 0.5 was allowed and predicting no change gives 1.03", "least_change_taken_as_resolved": "0.65 eV"}}, "failed": {"barrier for electrons": "an error in a change of 1.63 eV, against a bar of 0.50 and 1.60 for predicting no change"}}, "caveats": ["By our own rule, a cell is partly crystallised if its cations' strongest Bragg peak is over half a perfect crystal's. Glassy ones have 0.15 to 0.4 of it, and some lie between.", "The hybrid's gaps of these glasses can miss those of real films by about 2 eV either way. Silica's is 9.9 eV against a measured 8.9 (Afanas'ev and Stesmans, 2000), and MgO's barriers on GaN are 2.3 eV for holes and 0.1 for electrons, against a measured 1.2 and 2.8 (Supardan and colleagues, 2019)."], "caution": "Some of these results are doubtful; see the notes after them.", "quench_ps": 15.0, "partly_crystallised": false, "density_g_cm3": 4.727, "optical_permittivity_zz": 10.449, "gap_ev": {"r2scan": 3.799, "hse06": 4.717, "dielectric_dependent_pbe0": 4.155, "dielectric_dependent_pbe0_with_vibrations": 4.082}, "cations": {"Ga": {"anions_around": 4.298, "median_bond_angstrom": 1.902}, "Si": {"anions_around": 4.0, "median_bond_angstrom": 1.654}}, "largest_force_left_ev_angstrom": 0.036, "structure_from_learned_potential": {"lattice_angstrom": [[11.678, 0.0, 0.0], [0.0, 11.678, 0.0], [0.0, 0.0, 11.678]], "sites_fractional": [["O", 0.1554, 0.2277, 0.0108], ["O", 0.6767, 0.5328, 0.351], ["O", 0.156, 0.2523, 0.3875], ["N", 0.4113, 0.2507, 0.9987], ["Ga", 0.839, 0.3947, 0.2469], ["O", 0.8198, 0.0111, 0.0484], ["Ga", 0.4391, 0.7125, 0.5986], ["O", 0.2478, 0.8271, 0.893], ["Ga", 0.5001, 0.5328, 0.7696], ["O", 0.0784, 0.6183, 0.1759], ["O", 0.2874, 0.2816, 0.2163], ["O", 0.0982, 0.8922, 0.7163], ["Ga", 0.673, 0.8673, 0.8021], ["N", 0.8854, 0.7322, 0.0646], ["Ga", 0.573, 0.511, 0.0269], ["O", 0.9812, 0.2452, 0.6485], ["Ga", 0.8491, 0.6967, 0.9069], ["Ga", 0.3379, 0.5835, 0.3789], ["Ga", 0.2889, 0.1754, 0.9198], ["Ga", 0.5686, 0.434, 0.2904], ["Ga", 0.9685, 0.5719, 0.5408], ["Si", 0.9864, 0.1244, 0.563], ["Ga", 0.9574, 0.5778, 0.0652], ["Ga", 0.0965, 0.7973, 0.5892], ["O", 0.2346, 0.4286, 0.0557], ["Ga", 0.6221, 0.2966, 0.6581], ["Ga", 0.8339, 0.9121, 0.5818], ["O", 0.3248, 0.0375, 0.4012], ["Ga", 0.9904, 0.8561, 0.1141], ["O", 0.5787, 0.1866, 0.7862], ["O", 0.7437, 0.9592, 0.4478], ["Ga", 0.3316, 0.9086, 0.5022], ["O", 0.8445, 0.399, 0.4069], ["N", 0.0143, 0.942, 0.9723], ["Si", 0.7461, 0.4849, 0.465], ["O", 0.9507, 0.8268, 0.5188], ["Ga", 0.4378, 0.1316, 0.1201], ["Ga", 0.2863, 0.892, 0.0346], ["O", 0.3494, 0.1799, 0.7631], ["O", 0.7819, 0.749, 0.315], ["O", 0.4244, 0.6809, 0.7573], ["O", 0.0026, 0.63, 0.3928], ["Ga", 0.7566, 0.9118, 0.2904], ["Ga", 0.8583, 0.1786, 0.746], ["N", 0.9337, 0.9086, 0.2625], ["O", 0.7692, 0.0915, 0.276], ["O", 0.4133, 0.7908, 0.033], ["N", 0.9341, 0.1591, 0.4257], ["O", 0.6463, 0.3811, 0.9629], ["O", 0.3354, 0.991, 0.6473], ["N", 0.8122, 0.5782, 0.5551], ["Ga", 0.0922, 0.843, 0.8647], ["Ga", 0.2958, 0.3463, 0.3676], ["O", 0.5029, 0.1588, 0.2745], ["O", 0.3583, 0.5919, 0.5339], ["N", 0.6326, 0.1824, 0.5342], ["O", 0.0009, 0.7124, 0.8473], ["O", 0.8162, 0.9353, 0.8273], ["N", 0.4377, 0.4393, 0.3827], ["Ga", 0.7687, 0.1226, 0.4689], ["N", 0.4725, 0.3955, 0.6764], ["Ga", 0.3544, 0.6942, 0.9013], ["Ga", 0.0021, 0.3104, 0.4011], ["Ga", 0.1261, 0.2688, 0.1683], ["O", 0.3495, 0.2414, 0.4998], ["Ga", 0.5843, 0.9187, 0.5688], ["Si", 0.883, 0.998, 0.9273], ["N", 0.1195, 0.0777, 0.5748], ["Ga", 0.6552, 0.1805, 0.2113], ["O", 0.2259, 0.5538, 0.8369], ["O", 0.6368, 0.8919, 0.1805], ["O", 0.1798, 0.0718, 0.86], ["O", 0.4932, 0.4484, 0.1483], ["N", 0.008, 0.3698, 0.2453], ["O", 0.1922, 0.3379, 0.6683], ["O", 0.0586, 0.5191, 0.9628], ["Ga", 0.9357, 0.7747, 0.3667], ["O", 0.1627, 0.8421, 0.129], ["Ga", 0.7728, 0.672, 0.177], ["Ga", 0.4938, 0.4791, 0.5341], ["Ga", 0.2205, 0.1355, 0.4709], ["Ga", 0.0708, 0.0994, 0.9859], ["O", 0.0346, 0.1316, 0.1627], ["N", 0.5471, 0.0835, 0.5523], ["O", 0.4623, 0.5559, 0.9262], ["Ga", 0.6671, 0.9906, 0.052], ["Ga", 0.07, 0.5185, 0.2955], ["O", 0.552, 0.9414, 0.7362], ["Ga", 0.4703, 0.0773, 0.7093], ["O", 0.7684, 0.3067, 0.7533], ["N", 0.5984, 0.1327, 0.0647], ["Ga", 0.2171, 0.698, 0.1714], ["O", 0.7313, 0.7175, 0.8085], ["O", 0.3314, 0.6912, 0.2711], ["O", 0.651, 0.4086, 0.5327], ["Ga", 0.3659, 0.3654, 0.1013], ["Ga", 0.1944, 0.0246, 0.7081], ["O", 0.6907, 0.332, 0.2332], ["Ga", 0.564, 0.2398, 0.9358], ["O", 0.2053, 0.8212, 0.4869], ["N", 0.8659, 0.066, 0.625], ["Ga", 0.3425, 0.3038, 0.6629], ["O", 0.6259, 0.8719, 0.9581], ["O", 0.3272, 0.0406, 0.053], ["Si", 0.061, 0.3647, 0.6505], ["O", 0.0738, 0.645, 0.6344], ["Ga", 0.0737, 0.5814, 0.7862], ["O", 0.924, 0.1283, 0.8835], ["Si", 0.1962, 0.5282, 0.9726], ["O", 0.8458, 0.5303, 0.1721], ["Ga", 0.7123, 0.638, 0.6651], ["O", 0.0357, 0.4192, 0.5217], ["O", 0.6322, 0.6459, 0.0995], ["Ga", 0.4571, 0.1299, 0.4272], ["Ga", 0.5612, 0.7865, 0.0769], ["O", 0.2116, 0.4853, 0.3541], ["O", 0.2551, 0.6428, 0.0258], ["O", 0.7102, 0.8304, 0.6314], ["Ga", 0.7576, 0.4324, 0.8548], ["O", 0.6601, 0.5146, 0.7654], ["N", 0.4705, 0.8327, 0.5019], ["O", 0.5679, 0.6159, 0.5982], ["O", 0.8408, 0.5374, 0.9344], ["O", 0.0017, 0.4495, 0.7402], ["Ga", 0.9429, 0.0729, 0.2769]]}, "structure_after_r2scan": {"lattice_angstrom": [[11.588, 0.024, -0.088], [0.024, 11.859, -0.447], [-0.088, -0.447, 11.663]], "sites_fractional": [["O", 0.1472, 0.2344, 0.0226], ["O", 0.6697, 0.528, 0.3544], ["O", 0.1551, 0.2458, 0.3719], ["N", 0.4083, 0.2299, 0.0064], ["Ga", 0.8313, 0.3942, 0.2365], ["O", 0.8236, 0.0127, 0.0578], ["Ga", 0.4445, 0.7168, 0.6091], ["O", 0.2454, 0.8171, 0.9094], ["Ga", 0.5034, 0.5395, 0.7674], ["O", 0.0804, 0.6016, 0.1777], ["O", 0.2693, 0.3232, 0.2063], ["O", 0.1082, 0.8979, 0.7186], ["Ga", 0.6763, 0.87, 0.798], ["N", 0.8963, 0.7229, 0.065], ["Ga", 0.5664, 0.5115, 0.0288], ["O", 0.9835, 0.2552, 0.6576], ["Ga", 0.8555, 0.692, 0.9064], ["Ga", 0.3309, 0.5837, 0.3882], ["Ga", 0.2743, 0.2196, 0.9069], ["Ga", 0.5588, 0.4343, 0.2837], ["Ga", 0.9678, 0.5738, 0.5324], ["Si", 0.9876, 0.1335, 0.5682], ["Ga", 0.9654, 0.5644, 0.0575], ["Ga", 0.0972, 0.8057, 0.5836], ["O", 0.2813, 0.396, 0.9491], ["Ga", 0.6191, 0.299, 0.6611], ["Ga", 0.8351, 0.9222, 0.5806], ["O", 0.3258, 0.0314, 0.4053], ["Ga", 0.9948, 0.8521, 0.1137], ["O", 0.5703, 0.196, 0.7877], ["O", 0.7477, 0.9626, 0.4454], ["Ga", 0.3326, 0.9075, 0.5013], ["O", 0.835, 0.3903, 0.3977], ["N", 0.0197, 0.9435, 0.977], ["Si", 0.741, 0.4778, 0.4626], ["O", 0.9503, 0.8304, 0.517], ["Ga", 0.4334, 0.1173, 0.1142], ["Ga", 0.2853, 0.8819, 0.0575], ["O", 0.3381, 0.1973, 0.7546], ["O", 0.7849, 0.7478, 0.3098], ["O", 0.4301, 0.6881, 0.7657], ["O", 0.9938, 0.6272, 0.3881], ["Ga", 0.7594, 0.906, 0.2895], ["Ga", 0.861, 0.1758, 0.7599], ["N", 0.9329, 0.908, 0.263], ["O", 0.7655, 0.0996, 0.2839], ["O", 0.4127, 0.7827, 0.0454], ["N", 0.9332, 0.1616, 0.4319], ["O", 0.6421, 0.38, 0.9662], ["O", 0.337, 0.9944, 0.6508], ["N", 0.813, 0.5704, 0.5551], ["Ga", 0.0965, 0.8471, 0.863], ["Ga", 0.2906, 0.3511, 0.3677], ["O", 0.4968, 0.1591, 0.2757], ["O", 0.36, 0.5963, 0.5424], ["N", 0.6289, 0.1806, 0.5363], ["O", 0.0064, 0.7156, 0.8469], ["O", 0.8148, 0.9451, 0.833], ["N", 0.4325, 0.4403, 0.3824], ["Ga", 0.7641, 0.1249, 0.459], ["N", 0.4727, 0.3998, 0.6723], ["Ga", 0.3533, 0.6898, 0.9075], ["Ga", 0.9911, 0.3081, 0.3986], ["Ga", 0.1163, 0.2635, 0.1811], ["O", 0.3452, 0.2448, 0.4947], ["Ga", 0.5829, 0.9236, 0.5745], ["Si", 0.8877, 0.0052, 0.9362], ["N", 0.1231, 0.0868, 0.5729], ["Ga", 0.6487, 0.18, 0.2144], ["O", 0.2252, 0.5737, 0.8274], ["O", 0.6402, 0.8952, 0.1784], ["O", 0.186, 0.0861, 0.8617], ["O", 0.4804, 0.4564, 0.1437], ["N", 0.9997, 0.3655, 0.2484], ["O", 0.1904, 0.3589, 0.6693], ["O", 0.0733, 0.4896, 0.9684], ["Ga", 0.94, 0.7751, 0.3625], ["O", 0.1598, 0.8213, 0.1351], ["Ga", 0.7809, 0.6664, 0.1694], ["Ga", 0.4935, 0.4781, 0.5342], ["Ga", 0.2171, 0.1363, 0.4617], ["Ga", 0.0906, 0.0923, 0.9971], ["O", 0.0391, 0.1225, 0.17], ["N", 0.5444, 0.0845, 0.5526], ["O", 0.4673, 0.5623, 0.9226], ["Ga", 0.6703, 0.9849, 0.0514], ["Ga", 0.0674, 0.512, 0.2958], ["O", 0.5541, 0.9541, 0.7428], ["Ga", 0.4673, 0.0851, 0.7122], ["O", 0.7686, 0.3017, 0.7581], ["N", 0.5966, 0.1235, 0.0643], ["Ga", 0.2169, 0.681, 0.172], ["O", 0.7458, 0.7222, 0.7999], ["O", 0.3261, 0.6805, 0.2798], ["O", 0.649, 0.4053, 0.5312], ["Ga", 0.3595, 0.3644, 0.088], ["Ga", 0.1951, 0.0358, 0.7071], ["O", 0.6802, 0.3324, 0.2198], ["Ga", 0.5628, 0.2332, 0.9449], ["O", 0.2031, 0.8241, 0.4797], ["N", 0.8759, 0.0703, 0.6317], ["Ga", 0.3389, 0.3129, 0.6575], ["O", 0.6265, 0.8626, 0.9541], ["O", 0.3079, 0.0275, 0.0983], ["Si", 0.0561, 0.3749, 0.6508], ["O", 0.0776, 0.6557, 0.6206], ["Ga", 0.0823, 0.5998, 0.7646], ["O", 0.9258, 0.1314, 0.8975], ["Si", 0.2062, 0.5115, 0.9478], ["O", 0.8473, 0.5232, 0.1623], ["Ga", 0.719, 0.6202, 0.6731], ["O", 0.028, 0.4166, 0.5209], ["O", 0.6362, 0.6456, 0.0959], ["Ga", 0.4561, 0.1289, 0.4257], ["Ga", 0.5664, 0.7839, 0.0737], ["O", 0.2011, 0.487, 0.3764], ["O", 0.2688, 0.6079, 0.0345], ["O", 0.7126, 0.8467, 0.6315], ["Ga", 0.755, 0.4272, 0.863], ["O", 0.6644, 0.5112, 0.772], ["N", 0.4701, 0.8282, 0.5106], ["O", 0.5706, 0.6139, 0.6091], ["O", 0.8504, 0.5356, 0.9285], ["O", 0.9988, 0.4716, 0.7345], ["Ga", 0.9423, 0.0704, 0.2787]]}, "notes_on_the_results": {"known_limit": "Against 12 measured cases on GaN and SiC, ten of this method's conduction edges were within about 0.8 eV, as often high as low. MgO's was about 3 eV too low, and that of an oxide of Al and Ti 1.5 eV too high. So a change in the barrier for electrons between insulators was no better than predicting none. "}, "run_times": ["r²SCAN and HSE06 on the channel's crystal in our DFT code (4 atoms): 11 s on 16 vCPUs (Intel Xeon).", "melt, quench and vibrations of the glass with PET-MAD, 6 runs (125 atoms): 1,609 to 3,774 s each on 4 vCPUs (AMD EPYC, Intel Xeon).", "r²SCAN relaxation of the glass in our DFT code, 6 runs (125 atoms): 182 to 498 s each on 16 vCPUs (AMD EPYC, Intel Xeon).", "levels of the glass in our DFT code, once with HSE06 and twice with dielectric-dependent PBE0, 6 runs (125 atoms): 555 to 906 s each on 16 vCPUs (AMD EPYC, Intel Xeon).", "melt and quench of the insulator on the channel with PET-MAD, 10 runs (316 atoms): 1,056 to 1,974 s each on 16 vCPUs (AMD EPYC, Intel Xeon).", "r²SCAN relaxation of the stack in our DFT code, 10 runs (406 atoms): 410 to 877 s each on 16 vCPUs (AMD EPYC, Intel Xeon)."]}